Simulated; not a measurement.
{"formula": "CdZn3Se4", "space_group": "P-43m", "property": "point defect", "of": {"defect": "Al on Zn's site"}, "method": {"name": "DD-RSH-CAM supercell at one k-point, with the atoms held where r²SCAN left them after a search in PBEsol, and corrected for its size", "program": "VASP 6.6.1, with our DFT code for the band gap and the permittivities, and pydefect 0.10.1 for the correction", "known_error": "Seventeen donors' levels were 0.19 eV from measured ones on average, but the six deeper than 0.1 eV were 0.4 off and the worst 1.7."}, "notes": ["Charges from +1 to −1 were calculated, in a supercell of 48 atoms whose images lie 10.0 Å apart. There, at one mean-value k-point, away from Γ, VASP relaxed eleven defect structures with PBEsol, and then, with r²SCAN, the best at each charge that the defect held. A relaxation stops, often at its first step in the second functional, once it is predicted to gain under 4 meV more in the first or 8 meV in the second, and that gain is counted. One that runs out of steps may have up to 50 meV left. The size correction (after Kumagai and Oba) uses a static permittivity of 9.7.", "Only the nearest neighbours are listed, so longer bonds may be left out.", "A shallow level's depth isn't the hybrid's own, since the model takes its mass and permittivity from the study in r²SCAN.", "The remaining notes are on the crystal's structure and ground state.", "The gap in r²SCAN is typically 20 to 30% too narrow, by our tests."], "caution": "The crystal's structure or ground state is in some doubt; see the notes after the results.", "structure": {"cell": {"a": 5.783}, "sites": [["Cd", "1a", 0, 0, 0], ["Zn", "3c", 0, 0.5, 0.5], ["Se", "4e", 0.2615, 0.2615, 0.2615]], "relaxed_in": "r²SCAN", "starting_structure": "a calculated one from the Materials Project"}, "values": {"host_band_gap_eV": 2.7, "stable_charges": [1, 0], "transition_levels": [{"charges": "+1/0", "above_valence_band_eV": 2.68, "below_conduction_band_eV": 0.02, "kind": "shallow donor"}]}, "ground_state": {"method": "r²SCAN", "program": "our DFT code", "energy_above_hull_meV_per_atom": 14, "magnetic_order": "none"}, "notes_on_the_results": {"notes": ["VASP then ran DD-RSH-CAM on two of the defect's structures and on the perfect cell, with the atoms held. Those are the states that were stable in r²SCAN or might become so, and the hybrid hasn't tested any other charge. The valence-band top is the perfect cell's highest level, moved by r²SCAN's step from its k-point to the true top, and the gap of 2.7 eV is DD-RSH-CAM's by our DFT code. DD-RSH-CAM's share of exact exchange falls from 100% at short range to 16% at long range, which is the inverse of the crystal's electronic permittivity, and is half way between at 0.4 Å.", "As the Fermi level rises through the gap, the defect's charge goes from +1 to 0. (+1/0) is shallow: no deeper state of its electron was found, and a hydrogen-like model with a calculated band mass of 0.13 free-electron masses binds it by roughly 0.019 eV. No negative state was found to be stable in the gap.", "Counting from the valence-band top, the study from r²SCAN's energies, in HSE06's gap of 2.1 eV, has (+1/0) shallow, about 0.019 eV from the conduction-band bottom by a hydrogen-like model.", "At a charge of +1, it has 4 Se at 2.41 Å, where Zn had 4 Se at 2.47 Å.", "The remaining notes are on the crystal's structure and ground state.", "Learned potentials relaxed some other structures of this formula and put them higher, and DFT didn't calculate them, so one may still be lower."]}, "run_times": {"this_property": ["Our DFT code, r²SCAN DFPT permittivity and Born charges with their ground state (8 atoms, 5×5×5 k-mesh, 7×7×7 k-mesh for the density and further k-points of its own for the field's response): 71 s on 4 vCPUs (AMD EPYC).", "Our DFT code, RPA@r²SCAN dielectric matrix at one q-point with its ground state (8 atoms, 4 k-points, 807 empty bands, 150 eV screening cutoff): 13 s on 16 vCPUs (AMD EPYC).", "Our DFT code, DD-RSH-CAM single point (8 atoms, 54 k-points): 25 s on 16 vCPUs (AMD EPYC).", "Our DFT code, r²SCAN single point (8 atoms, 54 k-points): 6 s on 4 vCPUs (Intel Xeon).", "Our DFT code, HSE06 single point (8 atoms, 54 k-points): 16 s on 16 vCPUs (Intel Xeon).", "Our DFT code, r²SCAN single point with band energies (8 atoms, 5×5×5 k-mesh, bands at 4 k-points): 6 s on 4 vCPUs (Intel Xeon).", "Our DFT code, r²SCAN DFPT Γ-point phonons, permittivity and Born charges with their ground state (8 atoms, 5×5×5 k-mesh, 7×7×7 k-mesh for the density and further k-points of its own for the field's response): 54 s on 16 vCPUs (Intel Xeon).", "pydefect, finite-size charge corrections, 13 runs: 2 to 5 s each on 4 vCPUs, summing to 40 s.", "Its runs, timed or not, include those on the perfect crystal, and the semilocal search for the defect's structures."]}}